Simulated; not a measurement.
{"formula": "CaPa(PO4)2", "space_group": "P-1", "property": "refractive index and optical absorption", "method": {"name": "r²SCAN by independent particles, moved to HSE06's gap, without excitons, local fields, phonons or spin–orbit coupling", "program": "dft", "known_error": "We have no test on magnets, and in our tests on 54 other crystals with direct gaps over 1.2 eV, it missed the refractive index measured below the gap by 3% on average."}, "notes": ["Spin–orbit coupling, which is left out, splits a partly filled f shell, and may change the gap and this spectrum markedly.", "The onsets share the error of HSE06's gap. We have no test on such magnets, and in our tests on four magnetic dioxides of actinides HSE06 missed the measured gap by 0.3 eV on average.", "Coordinates of k are in the reciprocal axes of the conventional cell.", "The remaining notes are on the crystal's structure and ground state.", "Few compounds of Pa have been made, so a missing competing phase is likelier than usual.", "A partly filled 5f shell has several states in r²SCAN, and a calculation can end in one that is up to 0.1 eV per atom above the lowest, with another gap and another ranking of the magnetic orders.", "r²SCAN puts the filled 5f levels of protactinium too high and the empty ones too low, so the real gap may be much wider than r²SCAN's, as it was by 1.5 to 2 eV in our tests of three dioxides.", "With spin–orbit coupling a gap in r²SCAN is usually too narrow, so it needn't be nearer the real one than the gap without.", "r²SCAN can choose the wrong magnetic order, or give one to a crystal that really has none."], "caution": "Some of these results are doubtful; see the notes after them.", "values": {"refractive_index_at_long_wavelengths": 1.76, "electronic_permittivity": 3.11, "refractive_index_at_589_nm": 1.78, "refractive_index_at_589_nm_by_polarisation": {"at 17° from c": 1.77, "at 19° from b": 1.78, "at 6° from a": 1.8}, "birefringence_at_long_wavelengths": 0.032, "birefringence_at_589_nm": 0.032, "abbe_number": 53, "onset_of_direct_absorption_at_1_per_μm_eV": 3.18, "onset_above_band_gap_eV": 0.07, "onset_of_direct_absorption_at_10_per_μm_eV": 6.45, "direct_absorption_at_589_nm_per_μm": 0, "efficiency_of_an_ideal_solar_cell_0.5_μm_thick_by_direct_absorption_percent": 1.6}, "structure": {"cell": {"a": 6.367, "b": 6.643, "c": 6.902, "alpha": 89.03, "beta": 88.91, "gamma": 76.41}, "sites": [["Ca", "2i", 0.0862, 0.2137, 0.1486], ["Pa", "2i", 0.3871, 0.2781, 0.668], ["P", "2i", 0.1175, 0.6957, 0.3393], ["P", "2i", 0.3909, 0.8031, 0.8328], ["O", "2i", -0.0036, 0.3899, 0.8239], ["O", "2i", 0.0599, 0.2396, 0.5043], ["O", "2i", 0.1986, 0.9822, 0.8791], ["O", "2i", 0.2304, 0.8668, 0.2765], ["O", "2i", 0.3001, 0.6135, 0.7969], ["O", "2i", 0.3143, 0.5281, 0.4117], ["O", "2i", 0.4351, 0.2431, 0.0108], ["O", "2i", 0.4995, 0.8772, 0.6493]], "relaxed_in": "r²SCAN", "starting_structure": "a guess, made by putting other elements into another crystal's structure, and relaxing or resizing it with learned potentials"}, "ground_state": {"method": "r²SCAN", "program": "dft", "energy_above_hull_meV_per_atom": 0, "magnetic_order": "ferromagnetic", "kind_of_order_is_decided_in_this_method": false}, "notes_on_the_results": {"notes": ["Every transition is moved up by 2.23 eV, which makes the least direct gap 3.11 eV, as in HSE06. That is also its band gap.", "The transition across r²SCAN's least direct gap, at the zone-boundary point k = (0.5, 0, 0), is forbidden or nearly so: its Kane energy 2|p|²/m is under 0.01 eV. No transition at that point up to 3.0 eV higher has a mean Kane energy of 1 eV.", "Some polarisation reaches 1 per μm at 3.16 eV, and at 3.40 eV all of them do, a spread of 0.24 eV. The first polarisation lies at 30° from a and the last at 22° from a, 46° apart. In between, the strongest absorption falls back to 1.2 per μm, at 3.26 eV.", "Up to 10 eV, the mean ε₂, smoothed by 0.1 eV, has a peak of 1.6 at 7.6 eV.", "Sunlight (AM1.5G) offers 1.3 mA/cm² above the band gap of 3.11 eV, of which a film 500 nm thick on a mirror, with no reflection at its front, absorbs 0.6. With only the radiative loss of a perfect absorber with that gap, a film's efficiency would be 1.6%. That is as uncertain as the absorption near the edge.", "The shift exceeds the gap that it corrects, so the strength of the absorption near the edge is uncertain. Where that absorption is strong, the index is uncertain too, even at long wavelengths. In a magnet one shift for all transitions is crude, and those within an ion's own shell, which colour many such crystals, are missing. With Pa, spin–orbit coupling could lower the edge by anything from almost nothing to about 1.2 eV, and no value from this spectrum is corrected for that. If p, d or f levels of Pa form a band edge, spin–orbit coupling mixes them, which can brighten a weak or forbidden transition, though not one that parity forbids, and can shrink the spread between polarisations. r²SCAN misplaces the f levels of Pa, so the transitions from or to them are unreliable.", "The remaining notes are on the crystal's structure and ground state.", "The ground state's moments on protactinium are the spins alone, without the orbital moments that spin–orbit coupling brings. The real moments on protactinium, and their order, may be quite different, or they may vanish.", "The magnetic order is undecided, since the lowest states are too close to rank with confidence.", "The gap depends on the order: in r²SCAN and on the same k-points, another state, with opposed spins and no net moment, has a gap that is 0.10 eV wider."]}, "run_times": {"this_property": ["HSE06 single point with band energies, 2 runs (24 atoms, 36 k-points, bands at 7 k-points, spin-polarised): 10 to 27 min each on 16 vCPUs (Intel Xeon).", "PBEsol+U single point, 2 runs (24 atoms, 12 k-points, spin-polarised): 31 s to 1.9 min each on 4 vCPUs (Intel Xeon).", "PBEsol+U search for the lowest filling of the orbitals (24 atoms, 12 k-points, spin-polarised, light settings): 4.7 min on 4 vCPUs (Intel Xeon).", "r²SCAN single point with independent-particle optics, 2 runs (24 atoms, 144 k-points, spin-polarised): 4.6 min (1 k-point for the optics, 64 empty bands) and 12 min (99 empty bands, k·p interpolation between the k-points) on 16 vCPUs (Intel Xeon).", "Together these used 15 vCPU-hours."]}}